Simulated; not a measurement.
{"formula": "Na3PaI2Cl6", "space_group": "C2/m", "property": "relaxed structure and formation energy", "method": {"name": "r²SCAN+rVV10", "program": "dft", "known_error": "On compounds of Pa to Cm in our tests, with or without rVV10, it missed over 50 measured formation enthalpies by 0.07 to 0.08 eV per atom and 147 volumes by 2.2% on average. Its competing phases and elements may have used any of our builds. Put on one zero, their energies agreed within 0.13 meV per atom in nine of ten, but about one magnetic run in fifty ended in another state."}, "notes": ["The values with spin–orbit coupling rest on a further run, with no atom moved. All the others leave it out. With Pa to Cm we haven't tested the coupling's effect on the formation energy against measurement, and it can differ much between functionals and between programs.", "The hull is built from a list of measured and predicted phases of these elements, in the same method. Most of those were relaxed by a learned potential and then loosely by DFT, which in a few left the potential's cell as it was.", "In our tests the cohesive energies of Th to Cm missed by up to 1 eV per atom.", "A label such as Na1 counts that element's sites, in the structure's order.", "The formation energy is relative to bcc Na, tetragonal Pa, solid I₂ and Cl₂ molecules.", "Our list of phases has no other structure of this formula, so none was compared.", "Few compounds of Pa have been made, so a missing competing phase is likelier than usual.", "Protactinium has no stable isotope, so this crystal is radioactive.", "Where empty 5f levels set the gap, that in r²SCAN+rVV10 can be far narrower than a hybrid functional's, and we haven't tested it against measurement.", "With spin–orbit coupling a gap in r²SCAN+rVV10 is usually too narrow, so it needn't be nearer the real one than the gap without."], "values": {"formation_energy_eV_per_atom": -1.894, "energy_above_hull_meV_per_atom": 55, "cohesive_energy_eV_per_atom": 3.65, "band_gap_eV": 1.08, "gap_is_direct": false, "least_direct_gap_eV": 1.1, "density_g_per_cm3": 3.41, "volume_Å3_per_atom": 31.07, "magnetic_order": "none", "formation_energy_with_spin_orbit_eV_per_atom": -1.897, "band_gap_with_spin_orbit_eV": 0.74, "least_direct_gap_with_spin_orbit_eV": 0.74, "dimensions_of_bonding": 3, "is_polar": false, "nearest_neighbours_Å": {"Pa–Cl": 2.55, "Na–I": 2.97}, "neighbours": {"Na1": "2 I at 2.97 Å and 4 Cl at 2.98 Å [NaI₂Cl₄ octahedron, angles 77 to 103°]", "Na2": "2 I at 2.97 Å and 4 Cl (2 at 3.00 and 2 at 3.03 Å) [NaI₂Cl₄ octahedron, angles 72 to 108°]", "Pa": "6 Cl (2 at 2.55 and 4 at 2.56 Å) [PaCl₆ octahedron]", "I": "3 Na at 2.97 Å", "Cl1": "1 Pa at 2.55 Å and 2 Na at 3.00 Å", "Cl2": "1 Pa at 2.56 Å and 2 Na at 2.98 and 3.03 Å"}, "lowest_mixture_of_other_formulas": [{"formula": "NaPaCl6", "space_group": "R-3", "share_of_atoms": 0.667, "formation_energy_eV_per_atom": -2.188, "structure_is_by_analogy": true}, {"formula": "NaI", "space_group": "Fm-3m", "share_of_atoms": 0.333, "formation_energy_eV_per_atom": -1.472, "structure_is_from": "the Materials Project"}], "energy_above_that_mixture_meV_per_atom": 55}, "structure": {"cell": {"a": 14.997, "b": 8.287, "c": 6.002, "beta": 88.33}, "sites": [["Na", "2a", 0, 0, 0], ["Na", "4f", 0.25, 0.25, 0.5], ["Pa", "2d", 0, 0.5, 0.5], ["I", "4i", 0.1791, 0, 0.1979], ["Cl", "4i", 0.3561, 0, 0.7376], ["Cl", "8j", 0.07, 0.2806, 0.7398]], "relaxed_in": "r²SCAN+rVV10", "before_relaxation": {"source": "a calculated one from the Alexandria database", "space_group": "C2/m", "cell": {"a": 15.345, "b": 8.648, "c": 6.333, "beta": 90.78}, "sites": [["Na", "2a", 0, 0, 0], ["Na", "4f", 0.25, 0.25, 0.5], ["Pa", "2d", 0, 0.5, 0.5], ["I", "4i", 0.1768, 0, 0.2129], ["Cl", "4i", 0.3599, 0, 0.7183], ["Cl", "8j", 0.0684, 0.2887, 0.7333]]}}, "notes_on_the_results": {"notes": ["DFT reaches this structure both by itself and after a learned potential has taken the relaxation's first steps. No distortion of lower symmetry was looked for, except any that an order of spins or orbitals brings, so the crystal may be unstable against one.", "Through its 2 I and 4 Cl, Na1 shares corners with 8 Na (Na–Cl/I–Na 119 to 126°) and 4 Pa. Through its 2 I and 4 Cl, Na2 shares edges with 2 Na and 2 Pa, and corners with 4 Na (Na–Cl/I–Na 119 to 126°). Through its 6 Cl, Pa shares edges with 4 Na, and corners with 4 Na.", "No moments survive from a start with parallel spins.", "The band gap is indirect, from Γ to the zone-boundary point k = (0, 0, 0.5). The least direct gap lies at Γ. Here k is in the reciprocal axes of the conventional cell."]}, "run_times": {"relaxation_and_ground_state": ["The learned potential PET-MAD, first guess at the structure, which DFT may not use (12 atoms): 14 s on 4 vCPUs (Intel Xeon).", "r²SCAN+rVV10 single point, 3 runs (12 atoms, 24 k-points): from 5 s to 9 s (spin-polarised) on 4 vCPUs (AMD EPYC), summing to 23 s.", "r²SCAN+rVV10 single point (12 atoms, 120 k-points): 7 s on 16 vCPUs (Intel Xeon).", "r²SCAN+rVV10 relaxation, 3 runs (12 atoms): from 5 s (24 k-points, 2 steps) to 17 s (18 k-points, 5 steps) on 16 vCPUs (Intel Xeon), summing to 35 s.", "r²SCAN+rVV10 single point with band energies (12 atoms, 24 k-points, bands at 76 k-points): 12 s on 16 vCPUs (Intel Xeon).", "r²SCAN+rVV10 single point with band energies (12 atoms, 24 k-points, bands at 18 k-points): 8 s on 4 vCPUs (AMD EPYC).", "r²SCAN+rVV10+SOC single point with band energies, 2 runs (12 atoms, 24 k-points): 10 s (bands at 11 k-points) and 15 s (with a search for the band edges over many further k-points) on 16 vCPUs (Intel Xeon).", "Together these used 24 vCPU-minutes."]}}